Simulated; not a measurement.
{"series": "RhH* + H* → Rh* + H2*, on the clean faces of conductors", "what_changes": "the face", "about": "These values are gathered from the members' own records, and the series may have further members that aren't given here. A pair of members is compared in the methods that have both. The methods disagree on it if two put it in opposite orders, each by more than any stated margin, and it's otherwise too close to tell if one is within that margin. Signs are counted likewise. A percentage is null where the mean size is within the margin. Agreement between methods doesn't show that they're right.", "quantities": [{"quantity": "the reaction's energy, in eV", "methods_and_checks": ["Plane-wave PAW DFT. rev-vdW-DF2 made the structures and vibrations, from starts that learned potentials proposed, and r²SCAN+rVV10, optB88-vdW and RPBE are single points on those structures. optB88-vdW is close kin to rev-vdW-DF2, so their agreement shows little, and RPBE has no dispersion, so it binds large fragments too weakly. A star marks what is adsorbed. Each fragment is alone in its cell on a clean face, where a film that grows is crowded and rough. Energies are electronic, with no zero-point energy unless they say so. Against 9 binding energies of H, O and small molecules on Ru, Rh and Ir, derived from measurements, the mean absolute error was 0.33 eV (29% of the mean size) in rev-vdW-DF2, 0.49 (43%) in r²SCAN+rVV10, 0.33 (29%) in optB88-vdW and 0.29 (25%) in RPBE. In rev-vdW-DF2, all of them were too strong. RPBE's error is mostly that of NH₃ and two alkanes, which it binds too weakly or not at all. In rev-vdW-DF2, 7 differences between them of over 0.2 eV (0.61 on average) were 25% off, and 100% had the right sign. So rev-vdW-DF2 missed our pass mark (0.2 eV and 25%, with differences under 50% off and 85% right in sign). Trends between faces are barely tested. No measured case had a halogen, a precursor or a large ligand, or was on Mo or a compound. In all 26 whole reactions that were checked against tabulated enthalpies (of metal halides, carbonyls and RuO₄), all four methods put the way from the gaseous precursor to the film too far uphill, by a mean 1.6 to 1.9 eV a molecule (47% to 57% of the mean size). Their spread doesn't show this error, and how it's shared among the steps is unknown."], "members": [{"member": "MnP-type RhSi(011)", "rev-vdW-DF2": 0.7, "r²SCAN+rVV10": 0.9, "optB88-vdW": 0.65, "RPBE": 0.53}, {"member": "Rh(111)", "rev-vdW-DF2": 0.61, "r²SCAN+rVV10": 0.66, "optB88-vdW": 0.59, "RPBE": 0.61}, {"member": "RhAl(110)", "rev-vdW-DF2": 0.48, "r²SCAN+rVV10": 0.46, "optB88-vdW": 0.47, "RPBE": 0.42}], "agreement": {"margin": 0.05, "all methods but RPBE": {"on_each_member's_sign": {"agree": 3, "disagree": 0}, "on_each_pair's_order": {"agree": 3, "disagree": 0}}, "all methods": {"on_each_member's_sign": {"agree": 3, "disagree": 0}, "on_each_pair's_order": {"agree": 2, "disagree": 1}}, "r²SCAN+rVV10 against rev-vdW-DF2": {"on_each_member's_sign": {"agree": 3, "disagree": 0}, "on_each_pair's_order": {"agree": 3, "disagree": 0}, "mean_difference": 0.0767, "mean_absolute_difference_as_percent_of_the_mean_size": 15.1, "mean_absolute_difference_in_changes_between_members_as_percent_of_their_mean_size": 100.0}, "optB88-vdW against rev-vdW-DF2": {"on_each_member's_sign": {"agree": 3, "disagree": 0}, "on_each_pair's_order": {"agree": 3, "disagree": 0}, "mean_difference": -0.0267, "mean_absolute_difference_as_percent_of_the_mean_size": 4.5, "mean_absolute_difference_in_changes_between_members_as_percent_of_their_mean_size": 18.2}, "RPBE against rev-vdW-DF2": {"on_each_member's_sign": {"agree": 3, "disagree": 0}, "on_each_pair's_order": {"agree": 2, "disagree": 1}, "mean_difference": -0.0767, "mean_absolute_difference_as_percent_of_the_mean_size": 12.8, "mean_absolute_difference_in_changes_between_members_as_percent_of_their_mean_size": 77.3}}}, {"quantity": "the barrier, as the rise from the reactants to the highest of them, the top and the products, in eV", "methods_and_checks": ["Plane-wave PAW DFT. rev-vdW-DF2 made the structures and vibrations, from starts that learned potentials proposed, and r²SCAN+rVV10, optB88-vdW and RPBE are single points on those structures. optB88-vdW is close kin to rev-vdW-DF2, so their agreement shows little, and RPBE has no dispersion, so it binds large fragments too weakly. A star marks what is adsorbed. Each fragment is alone in its cell on a clean face, where a film that grows is crowded and rough. Energies are electronic, with no zero-point energy unless they say so. Against 15 barriers of small molecules on Ru, Rh, Ir and NiAl, derived from measurements (three are those of functionals that match molecular beams, one of them RPBE), the mean absolute error was 0.41 eV (46% of the mean size) in rev-vdW-DF2, 0.50 (55%) in r²SCAN+rVV10, 0.35 (39%) in optB88-vdW and 0.16 (18%) in RPBE. On average rev-vdW-DF2 put the 7 from the gas 0.56 eV (77%) too low, the 5 splittings on the surface 0.29 eV (31%) too low and the 3 recombinations 0.28 eV (22%) too high. In rev-vdW-DF2, 29 differences between them of over 0.2 eV (0.87 on average) were 58% off, and 86% had the right sign. So rev-vdW-DF2 missed our pass mark (0.2 eV and 25%, with differences under 50% off and 85% right in sign). RPBE met it. Trends between faces are barely tested. No measured case had a halogen, a precursor or a large ligand, or was on Mo or a silicide. In all 26 whole reactions that were checked against tabulated enthalpies (of metal halides, carbonyls and RuO₄), all four methods put the way from the gaseous precursor to the film too far uphill, by a mean 1.6 to 1.9 eV a molecule (47% to 57% of the mean size). Their spread doesn't show this error, and how it's shared among the steps is unknown."], "members": [{"member": "MnP-type RhSi(011)", "rev-vdW-DF2": 1.08, "r²SCAN+rVV10": 1.14, "optB88-vdW": 1.13, "RPBE": 0.95}, {"member": "Rh(111)", "rev-vdW-DF2": 0.67, "r²SCAN+rVV10": 0.72, "optB88-vdW": 0.68, "RPBE": 0.7}, {"member": "RhAl(110)", "note": "On the lowest proposed path DFT couldn't converge this step's saddle, so the barrier is only an estimate, which may be too high or too low.", "r²SCAN+rVV10": 1.32, "optB88-vdW": 1.36}]}]}